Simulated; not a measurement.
{"formula": "Mn", "space_group": "I-43m", "property": "dilute substitutional solute", "of": {"solute": "Sr"}, "method": {"name": "r²SCAN supercell, relaxed in a fixed cell and corrected for its strain", "program": "dft", "known_error": "In pure non-magnetic metals, plain r²SCAN missed 22 measured heats of solution by 0.13 eV on average and up to 0.5, 32 changes of volume by 0.6 Å³ and up to 3.8, with transition metals' the worst, and 18 bindings with a vacancy by 0.07 eV and up to 0.2, and all three heats at saturation were 0.3 to 0.7 eV too high; no magnet was checked in this functional."}, "notes": ["Those differ slightly, which adds to the error of any difference between the runs, and can by itself fail a check.", "No site between the atoms was calculated. Each relaxation kept its starting symmetry, so a lower form with less would have been missed. Zero-point motion and the entropy of vibrations are left out.", "An element's sites are numbered in the order in which the structure lists them.", "The remaining notes are on the crystal's structure and ground state.", "A real form can lie above another if it is made at high pressure or temperature. DFT can also misrank two forms, as r²SCAN puts rutile above anatase, and hcp Co above bcc.", "r²SCAN can give a metal moments that are too large, or that the real one lacks, and can choose the wrong order.", "r²SCAN's large moments on Mn made several metals' volumes over 5% too large in our tests."], "caution": "The crystal's structure or ground state is in some doubt; see the notes after the results.", "values": {"replaces": "Mn", "site": ["Mn", "2a", 0, 0, 0], "heat_of_solution_from_its_element_eV": 2.19, "the_same_with_the_replaced_atom_put_in_its_reference_form_eV": 2.07, "heat_of_solution_at_saturation_eV": null, "change_of_volume_Å3_per_solute_atom": 28.8, "solute_moment_μB": 0.1}, "structure": {"cell": {"a": 9.396}, "sites": [["Mn", "2a", 0, 0, 0], ["Mn", "8c", 0.1697, 0.1697, 0.1697], ["Mn", "24g", 0.0966, 0.0966, 0.7104], ["Mn", "24g", 0.1417, 0.1417, 0.4574]], "relaxed_in": "r²SCAN", "starting_structure": "a measured one from the Crystallography Open Database"}, "ground_state": {"method": "r²SCAN", "program": "dft", "energy_above_hull_meV_per_atom": 119, "magnetic_order": "ferrimagnetic"}, "notes_on_the_results": {"notes": ["One atom of Sr took the place of one of Mn in a ferrimagnetic supercell of 58 atoms that repeats every 9.4 Å, and the atoms were relaxed in the fixed cell. Each of four unlike sites was calculated.", "Its heat of solution on Mn1 is 2.07 eV, counted from fcc Sr (space group Fm-3m, ferromagnetic in r²SCAN, unlike the real metal; the moments lower it by about 8 meV per atom). It would be 2.44 eV on Mn2, 2.97 eV on Mn4 and 3.25 eV on Mn3. None of the compounds of Sr that were calculated would form first, so the heat at saturation is the same. The higher that is, the less dissolves. The heats in these notes put the replaced atom in its element's reference form, which by this method lies 119 meV per atom below the host. That lowers them by as much, or by more where a compound sets one. The heat at saturation isn't settled for this form of the host, and is only for information.", "Relaxing moves the nearest atoms: 16 Mn by 0.07 to 0.21 Å outwards. By the cell's stress and the host's bulk modulus, each atom of Sr would swell the crystal by 28.8 Å³, or 201% of a mean atom's volume. For the fixed cell's strain, 0.13 eV has been taken off its energy there. For so large a misfit, larger cells changed the heats by up to 0.2 eV in our tests. The Sr has a moment of 0.10 μB, along the host's. It changes the crystal's net moment by +3.07 μB.", "The remaining notes are on the crystal's structure and ground state.", "Its volume ends 17% larger than in the measured structure from which it began, which is beyond the usual error.", "Another structure of this formula, in space group Im-3m, lies 119 meV per atom below the crystal."]}, "run_times": {"this_property": ["Choice of a supercell: 2 s on 16 vCPUs (AMD EPYC).", "r²SCAN single point, 6 runs (spin-polarised): from 79 s (29 atoms, 8×8×8 k-mesh) to 6.9 min (58 atoms, 256 k-points) on 16 vCPUs, summing to 22 min.", "r²SCAN single point, 2 runs (58 atoms, 256 k-points, spin-polarised): 5.9 to 6.2 min each on 32 vCPUs (AMD EPYC).", "r²SCAN relaxation in a fixed cell, 7 runs (58 atoms, 3×3×3 k-mesh, spin-polarised): from 96 s (5 steps) to 7.2 min (8 steps) on 16 vCPUs (AMD EPYC), summing to 28 min.", "r²SCAN relaxation in a fixed cell, with its SCF unconverged (58 atoms, 3×3×3 k-mesh, spin-polarised, 4 steps): 61 min on 16 vCPUs (AMD EPYC).", "r²SCAN relaxation in a fixed cell (58 atoms, 3×3×3 k-mesh, spin-polarised, 13 steps): 6.0 h on 32 vCPUs (Intel Xeon).", "Together these used 228 vCPU-hours.", "Its runs, timed or not, include those on the perfect crystal, but not any shared ones behind its elements' energies and its competing phases."]}}